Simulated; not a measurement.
{"material": "amorphous Ge₁₈As₁₁Te₅₃Se₁₈", "family": "selector and phase-change alloys", "design": {"base": "Te", "second": "Ge", "second_percent": 18, "third": "As", "third_percent": 11, "fourth": "Se", "fourth_percent": 18}, "nominal_atomic_percent": {"As": 11.0, "Ge": 18.0, "Se": 18.0, "Te": 53.0}, "method": "One cell of this glass, which learned potentials quenched from the melt and DFT then relaxed. One cell's values scatter about the glass's. The melts were cooled under a load, which was chosen to bring six trial glasses near their measured densities. So fast a quench leaves more disorder than a real glass has, and the composition may really crystallise or unmix. VASP then calculated the cells in r²SCAN+rVV10 at one k-point, without spin. A cell counts as relaxed if no force is over 0.15 eV/Å. A learned potential proposes how the ions follow a strain or a field, and directions in which it slides are pinned. That can leave one cell's modulus a fifth too high. The moduli are Voigt's averages, an upper bound. Neighbours are counted within 0.4 Å of the sum of their covalent radii but not across four-membered rings, and their means are over the atoms. The mean bond length averages each kind of bond's median. The formation energy is from the elements' crystals and molecules, whose runs had their own cutoff and k-meshes, with no correction. The electrons' responses are plain r²SCAN's. The spectrum is of independent electrons on a finer mesh, with the empty bands raised by HSE06's shift. Tauc's line is fitted where α is 100,000 to 400,000 per cm. The index is at 1550 nm, from that spectrum alone. The index leaves out the defects' absorption, below the Tauc gap or under 0.25 eV in r²SCAN. A nearly gapless cell's index can be a fifth from the others'.", "check_against_measurements": {"summary": "Against measurements on chalcogenide films and glasses, this method's mean error, and its root-mean-square error in a change, were: density 3% low and 4% (32 cases, and 1 with no value); Young's modulus 14% low and 20% (32 cases); index 7% high and 11% (18 cases); dielectric constant κ 4% high and 24% (8 cases, and 2 with no value); Tauc gap 22% low and 29% (27 cases). Over amorphous materials of all sorts, they were 1% high and 2% for 50 bond lengths, and 1% high and 13% for 53 coordination numbers. Between like materials the Tauc gap did no better than predicting no change. There were too few cases to judge dielectric constant κ. No formation energy or thermal conductivity was compared.", "properties": {"density": {"bar": "met", "least_change_taken_as_resolved": "10%"}, "Young's modulus": {"bar": "missed, with an error in a change of 20%, against a bar of 13% and 44% for predicting no change", "least_change_taken_as_resolved": "22%"}, "refractive index": {"bar": "missed, with an error in a change of 11%, against a bar of 3.5% and 22% for predicting no change", "least_change_taken_as_resolved": "13%"}, "mean bond length": {"bar": "missed, with an error in a change of 2.7% among films, against a bar of 2% and 22% for predicting no change", "least_change_taken_as_resolved": "4%"}, "mean coordination number": {"bar": "missed, with an error in a change of 13% (15% among films), against a bar of 10% and 69% for predicting no change", "least_change_taken_as_resolved": "17%"}}, "failed": {"Tauc gap, between like materials": "an error in a change of 29%, against a bar of 9% and 24% for predicting no change"}}, "atoms_in_the_cell": {"As": 12, "Ge": 18, "Se": 18, "Te": 54}, "density_g_per_cm3": 5.201, "youngs_modulus_gpa": 21.279, "mean_coordination": 2.529, "mean_bond_length_angstrom": 2.622, "formation_energy_ev_per_atom": 0.024, "refractive_index": 3.97, "tauc_gap_ev": 0.743, "bulk_modulus_gpa": 17.336, "shear_modulus_gpa": 8.213, "hse06_gap_between_levels_at_gamma_ev": 0.93, "failures": ["It gave no response to a field. The electrons didn't reach self-consistency."], "structure_from_the_learned_potential": {"cubic_cell_side_angstrom": 14.994, "positions_angstrom": {"As": [[9.58, 0.636, 13.03], [10.68, 8.611, 10.892], [1.614, 8.023, 8.838], [14.89, 9.127, 11.243], [13.242, 13.073, 6.557], [10.56, 3.137, 4.775], [7.466, 0.517, 7.698], [14.448, 9.774, 5.144], [5.685, 0.379, 9.397], [2.384, 0.415, 11.112], [10.679, 1.325, 6.493], [4.172, 11.74, 1.959]], "Ge": [[4.412, 5.066, 4.229], [12.32, 2.819, 7.618], [12.367, 0.01, 5.225], [0.955, 11.992, 8.736], [1.732, 6.356, 11.709], [3.298, 2.699, 1.603], [13.388, 14.96, 9.627], [3.4, 14.433, 14.758], [1.694, 12.094, 1.835], [1.987, 6.319, 4.86], [11.001, 2.403, 0.958], [8.315, 11.634, 9.044], [8.387, 7.183, 12.968], [1.031, 4.624, 14.678], [8.753, 14.604, 4.507], [6.874, 14.023, 11.168], [3.078, 9.253, 7.239], [9.655, 4.988, 9.977]], "Se": [[3.313, 6.702, 9.953], [5.533, 12.093, 11.648], [9.679, 1.784, 2.973], [8.91, 9.412, 12.257], [3.986, 0.813, 12.886], [9.056, 13.136, 10.72], [12.976, 2.284, 9.827], [4.607, 12.367, 14.691], [1.838, 6.243, 1.196], [4.441, 0.582, 1.552], [1.135, 2.451, 0.614], [7.26, 0.057, 13.287], [12.443, 0.614, 0.353], [2.757, 4.655, 13.006], [1.269, 8.303, 13.041], [2.825, 3.176, 3.899], [13.64, 14.208, 11.836], [9.285, 2.643, 14.337]], "Te": [[11.543, 13.589, 8.494], [8.45, 9.626, 4.063], [6.128, 10.42, 9.791], [14.263, 10.164, 7.767], [12.47, 4.462, 1.416], [6.127, 1.149, 5.385], [0.559, 14.561, 8.179], [11.129, 13.481, 3.433], [0.672, 12.717, 4.169], [8.984, 2.489, 10.235], [6.544, 3.709, 2.759], [10.384, 10.154, 8.582], [6.422, 6.097, 11.702], [3.285, 11.812, 7.63], [0.903, 13.829, 0.071], [5.15, 8.517, 14.2], [4.797, 4.707, 6.883], [5.519, 8.357, 6.866], [11.453, 11.468, 5.339], [0.48, 6.227, 7.208], [14.448, 5.587, 10.811], [12.484, 10.084, 12.316], [11.968, 8.896, 14.894], [13.655, 4.946, 13.576], [7.142, 13.452, 2.735], [6.145, 2.774, 10.343], [10.548, 13.956, 14.895], [8.276, 3.776, 5.972], [11.479, 5.259, 8.078], [1.298, 11.363, 11.234], [13.077, 11.02, 1.203], [2.764, 2.89, 10.083], [0.211, 1.11, 12.483], [7.58, 13.004, 6.857], [5.831, 10.38, 4.976], [13.173, 7.469, 5.467], [11.312, 8.216, 3.058], [7.49, 7.414, 0.4], [7.785, 6.7, 9.293], [2.084, 9.05, 4.824], [3.999, 9.078, 1.62], [8.315, 11.234, 1.644], [10.561, 5.817, 12.39], [13.807, 1.685, 3.866], [0.602, 9.793, 1.41], [1.881, 0.188, 4.471], [14.992, 6.373, 3.049], [5.022, 4.408, 0.618], [7.861, 6.296, 4.724], [14.535, 3.039, 6.19], [9.969, 5.817, 2.683], [3.316, 2.394, 7.387], [4.324, 13.998, 5.301], [9.177, 7.941, 6.631]]}}, "structure_relaxed_by_dft": {"cubic_cell_side_angstrom": 14.975, "positions_angstrom": {"As": [[9.573, 0.721, 12.964], [10.959, 8.767, 10.929], [1.56, 7.999, 8.775], [14.892, 9.202, 11.306], [13.19, 13.0, 6.568], [10.504, 2.999, 4.729], [7.419, 0.625, 7.74], [14.528, 9.793, 5.164], [5.574, 0.64, 9.386], [2.379, 0.48, 11.001], [10.534, 1.215, 6.497], [4.154, 11.806, 1.914]], "Ge": [[4.596, 5.036, 4.002], [12.192, 2.721, 7.645], [12.225, 14.879, 5.236], [1.113, 12.024, 8.694], [1.631, 6.34, 11.73], [3.381, 2.634, 1.564], [13.451, 14.92, 9.623], [3.401, 14.371, 14.634], [1.663, 12.067, 1.785], [2.1, 6.243, 4.724], [11.1, 2.213, 1.041], [8.055, 11.62, 9.164], [8.439, 7.282, 12.903], [1.007, 4.551, 14.703], [8.652, 14.427, 4.699], [6.749, 14.276, 11.163], [3.143, 9.139, 7.227], [9.546, 5.118, 9.837]], "Se": [[3.171, 6.568, 9.877], [4.997, 12.59, 11.229], [9.656, 1.57, 2.937], [9.096, 9.493, 12.21], [3.999, 0.838, 12.813], [8.851, 13.242, 10.718], [12.969, 2.254, 9.851], [4.572, 12.269, 14.569], [1.818, 6.211, 1.188], [4.469, 0.493, 1.486], [1.188, 2.371, 0.628], [7.221, 0.25, 13.304], [12.453, 0.359, 0.376], [2.683, 4.614, 12.988], [1.287, 8.294, 13.091], [2.899, 3.175, 3.853], [13.8, 14.118, 11.805], [9.556, 2.743, 14.303]], "Te": [[11.614, 13.436, 8.621], [8.532, 9.488, 3.96], [6.097, 10.433, 10.467], [14.331, 10.235, 7.774], [12.636, 4.232, 1.598], [6.18, 1.131, 5.411], [0.619, 14.575, 8.111], [11.037, 13.313, 3.446], [0.577, 12.736, 4.094], [8.811, 2.678, 10.301], [6.665, 3.6, 2.73], [10.139, 10.135, 8.636], [6.396, 6.357, 11.62], [3.468, 11.678, 7.669], [0.884, 13.746, 14.934], [5.13, 8.517, 14.182], [4.807, 4.859, 6.774], [5.595, 8.338, 6.779], [11.427, 11.325, 5.409], [0.542, 6.17, 7.077], [14.307, 5.619, 10.901], [12.675, 10.26, 12.431], [11.883, 8.833, 0.132], [13.564, 4.873, 13.74], [7.0, 13.104, 3.016], [5.97, 3.017, 10.37], [10.394, 13.938, 14.787], [8.225, 3.749, 5.861], [11.474, 5.227, 8.036], [1.554, 11.264, 11.158], [13.089, 10.958, 1.361], [2.626, 2.979, 9.968], [0.254, 1.157, 12.42], [7.199, 13.001, 7.034], [6.072, 10.554, 5.037], [13.345, 7.404, 5.685], [11.331, 8.072, 2.919], [7.479, 7.358, 0.348], [7.661, 6.83, 9.131], [2.132, 9.038, 4.814], [4.097, 9.13, 1.668], [8.436, 11.216, 1.613], [10.553, 5.906, 12.227], [13.742, 1.582, 3.935], [0.644, 9.713, 1.417], [1.883, 0.223, 4.346], [14.95, 6.364, 3.039], [5.086, 4.365, 0.586], [7.868, 6.275, 4.481], [14.462, 2.857, 6.267], [9.981, 5.669, 2.479], [3.121, 2.652, 7.229], [4.211, 14.013, 5.434], [9.183, 7.82, 6.48]]}}, "run_times": ["melt and quench on a learned NEP in LAMMPS, and an anneal on PET-MAD-S 1.6, 6 runs (98 to 102 atoms): 779 to 1,312 s each on 4 vCPUs (AMD EPYC).", "r²SCAN+rVV10 relaxation in VASP, 6 runs (98 to 102 atoms): 653 to 2,266 s each on 16 vCPUs (AMD EPYC, Intel Xeon).", "r²SCAN response to a field in VASP, with no result, 2 runs: 5,026 to 12,415 s each on 16 vCPUs (AMD EPYC, Intel Xeon).", "r²SCAN+rVV10 elastic constants in VASP, 6 runs (98 to 102 atoms): 843 to 1,527 s each on 16 vCPUs (AMD EPYC, Intel Xeon).", "HSE06 levels in VASP, 4 runs (98 to 102 atoms): 166 to 310 s each on 16 vCPUs (AMD EPYC, Intel Xeon).", "r²SCAN optical spectrum in VASP, 4 runs (98 to 102 atoms): 466 to 955 s each on 16 vCPUs (AMD EPYC, Intel Xeon).", "r²SCAN response to a field in VASP, 2 runs (98 to 102 atoms): 1,123 to 3,655 s each on 16 vCPUs (AMD EPYC, Intel Xeon).", "r²SCAN+rVV10 force constants in VASP, 2 runs (98 to 102 atoms): 541 to 807 s each on 16 vCPUs (AMD EPYC, Intel Xeon)."]}